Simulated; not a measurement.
{"formula": "Na3Y3NpSe8", "space_group": "R-3m", "property": "magnetic ordering temperature, exchange couplings and magnons", "method": {"name": "r²SCAN linear response, with a classical Monte Carlo", "program": "The DFT code and UppASD 6.0.2", "known_error": "Our tests had too few crystals with such spins to give its error."}, "notes": ["These values belong to the calculated collinear order, which may well not be the real one, and another order would have others.", "The spins are turned slightly, with all the electrons free to relax, and the energy is mapped on E = −Σ J e·e over pairs of unit vectors, so a positive J favours parallel spins.", "The response is on a k-mesh of 24 points, with 312 empty bands and a smearing of 0.05 eV.", "The Curie–Weiss temperature is much rougher than an ordering temperature, and can have the wrong sign where couplings compete.", "With the same couplings, quantum spins S would have mean-field and Curie–Weiss temperatures (S + 1)/S times as large as these classical ones.", "The remaining notes are on the crystal's structure and ground state.", "A partly filled 5f shell has several states in r²SCAN, and a calculation can end in one that is up to 0.1 eV per atom above the lowest, with another gap and another ranking of the magnetic orders.", "The ground state's moments on neptunium are the spins alone, without the orbital moments that spin–orbit coupling brings. The real moments on neptunium, and their order, may be quite different, or they may vanish.", "r²SCAN puts the filled 5f levels of neptunium too high and the empty ones too low, so the real gap may be much wider than r²SCAN's.", "With spin–orbit coupling a gap in r²SCAN+rVV10 is usually too narrow, so it needn't be nearer the real one than the gap without.", "r²SCAN+rVV10 can choose the wrong magnetic order, or give one to a crystal that really has none."], "caution": "Some of these results are doubtful; see the notes after them.", "values": {"neel_temperature_K": null}, "structure": {"cell": {"a": 8.235, "c": 20.565}, "sites": [["Na", "9d", 0.5, 0, 0.5], ["Y", "9e", 0.5, 0, 0], ["Np", "3a", 0, 0, 0], ["Se", "6c", 0, 0, 0.2555], ["Se", "18h", 0.1653, 0.8347, 0.0767]], "relaxed_in": "r²SCAN+rVV10", "starting_structure": "a calculated one from the Alexandria database"}, "ground_state": {"method": "r²SCAN+rVV10", "program": "dft", "energy_above_hull_meV_per_atom": 25, "magnetic_order": "antiferromagnetic"}, "notes_on_the_results": {"notes": ["Because of the f moments of Np, none of the figures below is given as a value.", "In this calculation it is an insulator. Its spins are Np 3.01 μB, with what they induce around them. Spin–orbit coupling is left out, and the functional describes the f moments of Np badly, so what follows may be far from the truth.", "The chief couplings in meV, each with the first atom's number of such neighbours and how their spins lie: Np–Np −0.39 (6 at 8.23 Å, 67% opposed), −0.12 (6 at 8.34 Å, 67% opposed).", "All of one atom's couplings add up to: Np +0.96 meV. In such a sum each counts as positive where it favours this order. The model fades them out between 7 and 14 Å, and each sum is of the faded ones, though the chief couplings are given whole. Pairs that the crystal's symmetry relates have different couplings in this order, which no Heisenberg model on a rigid lattice would give. The couplings are therefore averaged, and then add up to: Np +0.94 meV. In the model, parallel spins lie 1.9 meV per spin above this order, with the structure held.", "Cooled in UppASD, the model ends in a spiral or canted state, 0.09 meV per spin below this order. That gain is 15.9% of the cooled state's energy. In that state the Np–Np pairs at 8.23 Å that are parallel in this order have a mean cosine of −0.71, and the Np–Np pairs at 8.23 Å that are opposed in this order have a mean cosine of −0.38. That is for the averaged couplings. With those that were calculated, a small turn lowers this order's energy.", "In a classical Monte Carlo (UppASD) the cooled state orders at 1.4 K, against 4.3 K in mean field. That state isn't the collinear order that was calculated. Couplings from small turns may not hold so far from the calculated order, so they suggest only that turning some spins would lower it. In one direction the order has next to no stiffness, so the Monte Carlo's figure depends much on the shape of the sample that was simulated, and isn't given as a value. The Curie–Weiss temperature is −11 K for these classical spins.", "In our tests this response put near neighbours' couplings up to about 4 meV too far in favour of the order that it started from. With couplings as weak as these, that can decide whether the order is stable, and raise its temperature and its magnons' energies and speeds.", "The remaining notes are on the crystal's structure and ground state.", "The ground state's band edges weren't searched for again with spin–orbit coupling, so its gap with that may be too wide."]}, "run_times": {"this_property": ["r²SCAN single point (30 atoms, 24 k-points, spin-polarised, light settings): 48 s on 16 vCPUs (Intel Xeon).", "r²SCAN single point with exchange couplings (30 atoms, 24 k-points, spin-polarised): 8.1 min on 32 vCPUs (Intel Xeon).", "UppASD, classical Heisenberg Monte Carlo temperature scan with the model's ground state (2 spins and 18 couplings per cell, supercells of some thousands of spins): 32 s on 16 vCPUs (Intel Xeon).", "Together these used 4.7 vCPU-hours."]}}